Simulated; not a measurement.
{"formula": "Nb3GaC", "space_group": "Cmcm", "property": "dilute substitutional solute", "of": {"solute": "Cu"}, "method": {"name": "r²SCAN supercell, relaxed in a fixed cell and corrected for its strain", "program": "dft", "known_error": "In pure non-magnetic metals, plain r²SCAN missed 22 measured heats of solution by 0.13 eV on average and up to 0.5, 32 changes of volume by 0.6 Å³ and up to 3.8, with transition metals' the worst, and 18 bindings with a vacancy by 0.07 eV and up to 0.2, and all three heats at saturation were 0.3 to 0.7 eV too high; no compound was checked."}, "notes": ["One atom of Cu took the place of one of Ga or Nb or C in a supercell of 60 atoms that repeats every 9.9 Å, and the atoms were relaxed in the fixed cell. Each of four unlike sites was calculated.", "An element's sites are numbered in the order in which the structure lists them."], "structure": {"cell": {"a": 3.293, "b": 10.716, "c": 8.425}, "sites": [["Nb", "4c", 0, 0.0502, 0.25], ["Nb", "8f", 0, 0.3684, 0.0515], ["Ga", "4c", 0, 0.7444, 0.25], ["C", "4a", 0, 0, 0]], "relaxed_in": "r²SCAN", "starting_structure": "a calculated one from the Open Quantum Materials Database"}, "values": {"replaces": "Ga", "heat_of_solution_from_its_element_eV": 0.17, "chemical_potential_of_the_replaced_atom_for_that_heat_from_its_element_eV": -1.14, "heat_of_solution_at_saturation_eV": 0.2, "change_of_volume_Å3_per_solute_atom": -1.8}, "ground_state": {"method": "r²SCAN", "program": "dft", "energy_above_hull_meV_per_atom": 0, "magnetic_order": "none"}, "notes_on_the_results": {"notes": ["Its heat of solution on Ga is 0.17 eV, counted from fcc Cu (space group Fm-3m). That is for the growth of the host that favours the solute most, with a chemical potential, counted from the element at 0 K, of −1.14 eV for Ga, in equilibrium with elemental Nb and solid Nb₂C from the Materials Project. The heat would be 1.76 eV on Nb1, 2.07 eV on Nb2 and 2.75 eV on C, in the growth that favours each. So those differences needn't be site preferences. The Cu prefers the site of Ga to that of Nb1 by 2.09 eV where the host is grown poorest in Ga, the site of Ga to that of Nb1 by 0.95 eV where it is poorest in Nb, and the site of Ga to that of Nb1 by 2.08 eV where it is poorest in C. At saturation the heat on Ga is 0.20 eV, with chemical potentials, counted from the elements at 0 K, of −0.03 eV for Cu and −1.14 eV for Ga, in equilibrium with elemental Nb, solid Nb₂C from the Materials Project and solid NbCu₂ (structure by analogy). That heat depends on how stable solid NbCu₂ really is, for which only a predicted structure was used. The higher the heat at saturation, the less dissolves.", "With the Cu on Ga, relaxing moves the nearest atoms: 8 Nb by 0.01 Å inwards on average. The Cu stays on the site, and as nearest neighbours has 8 Nb at 2.63 to 2.82 Å. By the cell's stress and the host's bulk modulus, each atom of Cu would shrink the crystal by 1.8 Å³, or 12% of a mean atom's volume. The Cu has next to no moment.", "On Nb1 the Cu would change the volume by −2.7 Å³, and has 2 C at 2.09 Å. On Nb2 it would change the volume by −2.8 Å³, and has 2 C at 2.23 Å and 3 Ga at 2.65 Å. On C it would change the volume by +11.9 Å³, and has 6 Nb at 2.36 to 2.41 Å.", "No site between the atoms was calculated. Each cell was relaxed again after the Cu had been pushed 0.3 Å off its place, so that no symmetry could hold it. That gained no more than 0.02 eV. A lower form may still have been missed. Zero-point motion and the entropy of vibrations are left out."]}, "run_times": {"this_property": ["Choice of a supercell: 2 s on 16 vCPUs (AMD EPYC).", "r²SCAN single point, 11 runs: from 14 s (10 atoms, 1,080 k-points) to 5.8 min (60 atoms, 180 k-points) on 16 vCPUs, summing to 19 min.", "r²SCAN relaxation in a fixed cell, 12 runs (60 atoms, 3×3×3 k-mesh): from 27 s to 3.5 min (both of those: 6 steps) on 16 vCPUs, summing to 21 min.", "Together these used 11 vCPU-hours.", "Its runs, timed or not, include those on the perfect crystal, but not any shared ones behind its elements' energies and its competing phases."]}}